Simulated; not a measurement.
{"formula": "Nb3CrFe8", "space_group": "R3m", "property": "orbital make-up of the electronic states", "method": {"name": "r²SCAN, with Löwdin's projections of the states", "program": "our DFT code", "known_error": "In our tests on 61 crystals, our DFT code and VASP agreed within 0.05 eV on a centre and 1 point on a share nine times in ten, but another choice of orbitals often changes a share by 10 to 60% of itself, and typically moves a centre by 0.1 eV, or by 0.3 for an early metal's d and 0.7 for a metal's p."}, "notes": ["Our DFT code projects the states on free atoms' orbitals, made orthogonal by Löwdin's method, and our own script averages over energy, so counts and shares are approximate.", "A shell's centre is the mean energy of the middle 80% of its filled states, over all its element's atoms, and its marks are the means around their 10% and 90% points. Its count includes its share of the bonds, so a formally empty shell has one too.", "Energies are from the Fermi level, and states are counted down to −12 eV, or −17 for Nb 4d and Cr 3d. A shell may have gaps between its marks, so its centre is a mean and needn't be a level. Weight in a distant band can pull a mark far out, and the centre too.", "Densities of states are of both spins, and are converged to about 5%, except beside narrow peaks and in dips. Those at the Fermi level are averaged over about 0.1 eV, so beside a steep edge they take in its tail.", "The rest of the states lies in shells that aren't named, such as most elements' outer s, or in no orbital, as between the atoms. Most metals' empty p shells aren't projected on, so their neighbours' counts and shares take in part of that weight.", "The remaining notes are on the crystal's structure and ground state.", "r²SCAN puts the magnetic metals Cr, Fe and Co too low in energy beside many of their compounds, so one that has been made can seem unstable, most of all where that element is among its competing phases.", "r²SCAN can give a metal moments that are too large, or that the real one lacks, and can choose the wrong order."], "structure": {"cell": {"a": 4.841, "c": 23.768}, "sites": [["Nb", "3a", 0, 0, 0], ["Nb", "3a", 0, 0, 0.1283], ["Nb", "3a", 0, 0, 0.509], ["Cr", "3a", 0, 0, 0.6294], ["Fe", "3a", 0, 0, 0.3162], ["Fe", "3a", 0, 0, 0.8159], ["Fe", "9b", 0.1668, 0.8332, 0.3994], ["Fe", "9b", 0.1671, 0.8329, 0.8996]], "relaxed_in": "r²SCAN", "starting_structure": "a calculated one from the Alexandria database"}, "values": {"filled_shells": {"Nb 4d": {"electrons_per_atom": 4.3, "centre_eV": -2.48, "lower_mark_eV": -4.6, "upper_mark_eV": -0.7}, "Cr 3d": {"electrons_per_atom": 5.1, "centre_eV": -1.39, "lower_mark_eV": -3.7, "upper_mark_eV": -0.4}, "Fe 3d": {"electrons_per_atom": 6.7, "centre_eV": -2.56, "lower_mark_eV": -4.4, "upper_mark_eV": -0.9}}, "states_at_the_fermi_level_per_eV_per_atom": 0.64, "mean_states_per_eV_per_atom_in_ranges_from_the_fermi_level": {"−1.5 to 0 eV": 1.27, "−0.3 to 0 eV": 0.67, "0 to 0.3 eV": 0.78, "0 to 1.5 eV": 0.87}, "shares_at_the_fermi_level_percent": {"Fe 3d": 48, "Nb 4d": 35, "Cr 3d": 6, "the rest": 11}, "states_at_the_fermi_level_per_eV_per_atom_of_its_element": {"Nb 4d": 0.89, "Cr 3d": 0.47, "Fe 3d": 0.46}}, "ground_state": {"method": "r²SCAN", "program": "our DFT code", "energy_above_hull_meV_per_atom": 41, "magnetic_order": "ferrimagnetic"}, "notes_on_the_results": {"notes": ["Within 1.5 eV of the Fermi level the density of states, per eV and atom and averaged over about 0.1 eV, is highest (1.94) at −1.20 eV. Within 1.5 eV of the Fermi level it is lowest (0.64) at the Fermi level."]}, "run_times": {"this_property": ["Our DFT code, r²SCAN single point with density of states (12 atoms, 9×9×9 k-mesh, 16×16×16 k-mesh for the density of states, spin-polarised): 3.0 min on 16 vCPUs (AMD EPYC)."]}}